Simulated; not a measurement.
{"formula": "Ca3Ce2ThN6", "space_group": "C2/m", "property": "elastic stiffness", "method": {"name": "r²SCAN, from the stresses under strains of about 1% with the atoms relaxed, at 0 K", "program": "dft", "known_error": "In our tests of r²SCAN on semiconductors and insulators without moments, the bulk modulus was typically 6% from the measured one (167 crystals), and the shear modulus 4%, mostly too high (57)."}, "notes": ["The constants are the independent ones, in Voigt's notation, with x along a and y in the plane of a and b.", "The first three moduli are a polycrystal's, as Hill's means of Reuss's and Voigt's bounds, and they give the sound speeds and the Debye temperature. The hydrostatic bulk modulus is a single crystal's, in the limit of zero pressure. The minimum conductivity is Cahill's estimate of what vibrations alone would carry in the same solid fully disordered, at high temperature, and isn't the crystal's.", "An elastically stable crystal can still have unstable vibrations.", "The values leave out spin–orbit coupling.", "The remaining notes are on the crystal's structure and ground state.", "The gap in r²SCAN is typically 20 to 30% too narrow, by our tests.", "With spin–orbit coupling a gap in r²SCAN is usually too narrow, so it needn't be nearer the real one than the gap without."], "values": {"bulk_modulus_GPa": 130, "shear_modulus_GPa": 73.5, "young_modulus_GPa": 186, "poisson_ratio": 0.26, "elastically_stable": true, "elastic_constants_GPa": {"C11": 200, "C12": 91.7, "C13": 87.2, "C22": 261, "C23": 67.6, "C33": 232, "C44": 60.2, "C55": 83.0, "C66": 86.0, "C15": 3.4, "C25": 14.6, "C35": 21.2, "C46": 12.3}, "density_g_per_cm3": 6.16, "hydrostatic_bulk_modulus_GPa": 129, "bulk_modulus_bounds_GPa": [129, 132], "shear_modulus_bounds_GPa": [71.5, 75.6], "universal_anisotropy_index": 0.31, "bulk_over_shear_modulus": 1.77, "young_moduli_along_x_y_z_GPa": [148, 213, 187], "linear_compressibilities_along_x_y_z_per_TPa": [2.83, 2.2, 2.71], "longitudinal_sound_speed_km_per_s": 6.09, "transverse_sound_speed_km_per_s": 3.45, "mean_sound_speed_km_per_s": 3.84, "debye_temperature_K": 453, "minimum_lattice_thermal_conductivity_W_per_m_K": 1.1}, "structure": {"cell": {"a": 15.471, "b": 3.6, "c": 7.082, "beta": 101.87}, "sites": [["Ca", "2a", 0, 0, 0], ["Ca", "4i", 0.3307, 0, 0.667], ["Ce", "4i", 0.3326, 0, 0.1636], ["Th", "2c", 0, 0, 0.5], ["N", "4i", 0.1627, 0, 0.6023], ["N", "4i", 0.1742, 0, 0.068], ["N", "4i", 0.4929, 0, 0.2598]], "relaxed_in": "r²SCAN", "starting_structure": "a calculated one from the Alexandria database"}, "ground_state": {"method": "r²SCAN", "program": "dft", "energy_above_hull_meV_per_atom": 8, "magnetic_order": "none"}, "run_times": {"this_property": ["r²SCAN relaxation in a fixed cell for the elastic constants, 8 runs (12 atoms, 96 k-points): from 12 s to 21 s (both of those: 4 steps) on 16 vCPUs (Intel Xeon), summing to 2.2 min."]}}